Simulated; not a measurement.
{"what": "The passage of one Zr atom through monolayer 1H-MoSe₂ with two Se vacancies, one in each face and as close as they can be.", "series": ["Metals through monolayer 1H-MoSe₂ with two Se vacancies, one in each face and as close as they can be (the metal changes)", "Zr through openings in monolayer 1H-MoSe₂ (the opening changes)", "Zr through sheets with two chalcogen vacancies, one in each face and as close as they can be (the sheet changes)"], "method": "Plane-wave PAW DFT in our DFT code, with a smooth cutoff about 450 eV, Gaussian smearing of 0.01 eV, a dipole correction and a search for lower electronic states at each minimum and top. Structures, and every value that names no other method, are from r²SCAN+rVV10 on Γ alone, at its own lattice constant. The values of HSE06+rVV10, rev-vdW-DF2, RPBE are single points at those structures, and not their own minima or saddles. HSE06's rVV10 has our DFT code's own fitted damping. RPBE has no dispersion. Each value under energies includes the change that r²SCAN+rVV10 gave on a Γ-centred 3×3 k-mesh. The periodic cell is neutral, with one guest, and the sheet free-standing, with no substrate, metal film or field. Energies are static, with no zero-point or thermal terms, and with collinear spin and no spin–orbit coupling.", "search": "The learned potential PET-MAD-S 1.6 proposed the structures: it dropped the atom on up to ten spots of each face (or of one, where they're alike) and put it at 16 random places in the sheet, all within 2.5 Å of the defect's middle, and relaxed 9 ways through, of which 3 had their minima relaxed in DFT. The minima and tops given here were then relaxed in r²SCAN+rVV10, with every atom free and the cell fixed, the tops by a climbing elastic band. The atom was also dropped into the widest channel in r²SCAN+rVV10 itself. The path is the lowest over all those hops, which may be joined through copies by symmetry. Hops that looked far lower than the highest weren't climbed. No path was tried on which the atom stays behind in place of one of the sheet's, so a lower route may exist.", "lab_check": "The barriers are unchecked, as we found no measured one for a metal's passage through a known opening. Against related measurements, mostly on supported sheets or bulk crystals, r²SCAN+rVV10 missed two of our marks. Taking a top under the free atom's energy plus 0.3 eV as passable, it gave 4 of 5 reported outcomes (3 of them inferred with DFT's help), but not the only one that was blocked, Au at bilayer silica. For K on graphene it gave a binding 46% (0.46 eV) stronger, and a height just over 7% lower, than those on graphite, against marks of 25% and 7%. It met our marks on 6 bond lengths in graphene's holes (1.2% off on average; 4 are EXAFS fits of N-doped carbon powders) and on adatoms' sites and magnetism (5 of 6 right, but not Co's site).", "known_errors": "The search can miss a lower path or minimum. A second one, with other random starts and twice the effort, moved 5 of 58 random cases' barriers by over 0.1 eV: one down by 0.4 eV (53%), and four up by 8 to 14%. Another learned potential led DFT to a barrier over 0.1 eV lower in 2 of 27 (by 4 to 5%), and to such a deeper minimum in 1 of 28 (by 7% of its binding). Cells about twice as large moved 10 barriers by 0.05 eV on average (1.5% of their mean, but 45% of the smallest), and their binding energies by up to 7%, though the cases that depend most on the k-mesh weren't among them. In 4 cases VASP, on the same structures, differed by up to 0.02 eV in the barrier (at most 8%) and up to 0.13 eV in the binding energy (29% of that one).", "definitions": "A minimum counts if the guest has pulled none of the sheet's atoms from its place and lies within 3.3 Å of the defect's axis, or else only where no other was found. A landing is the lowest such one that an atom dropped from that side relaxed into, which can lie within the sheet, or at which the proposed paths stopped at over 2.2 Å from the middle on that side, if the way from there has the same top. A barrier is the path's top over that landing, so it leaves out the energy to get away again afterwards. The binding energy is the free atom's and the empty sheet's, less that of the deepest minimum that counts, which needn't lie on the path. A height is over the sheet's middle plane, as that lies about the atom. The solid metal is hcp Zr.", "empty_sheet": {"cell": "Mo27Se52", "unstrained_lattice_constant_A": 3.304, "faces_are_alike": true, "widest_straight_channel_radius_to_the_nuclei_A": 1.78, "cell_moment_muB": {"r²SCAN+rVV10": 0.0, "HSE06+rVV10": 0.0, "rev-vdW-DF2": 0.0, "RPBE": 0.0}, "highest_filled_and_lowest_empty_level_from_the_upper_vacuum_eV": {"r²SCAN+rVV10": [-5.6, -4.43], "HSE06+rVV10": [-5.84, -4.25]}, "about": "This is the lowest form that was found from starts near the plain cut. One whose atoms have hopped to other sites could be lower.", "largest_move_as_the_opening_relaxed_A": 0.28}, "free_atom_moment_muB": {"r²SCAN+rVV10": 4.0, "HSE06+rVV10": 4.0, "rev-vdW-DF2": 2.0, "RPBE": 2.0}, "outcome": "In r²SCAN+rVV10 the opening holds the atom 3.7 eV more tightly than the perfect sheet does, so getting away costs more than passing.", "energies": {"barrier_from_above_eV": {"r²SCAN+rVV10": 2.34, "HSE06+rVV10": 2.05, "rev-vdW-DF2": 2.3, "RPBE": 2.45}, "binding_energy_eV": {"r²SCAN+rVV10": 6.08, "HSE06+rVV10": 6.66, "rev-vdW-DF2": 6.31, "RPBE": 5.38}, "top_over_the_free_atom_eV": {"r²SCAN+rVV10": -3.74, "HSE06+rVV10": -4.61, "rev-vdW-DF2": -4.01, "RPBE": -2.93}, "deepest_minimum_over_the_solid_metal_eV": {"r²SCAN+rVV10": -0.12}, "top_over_the_solid_metal_eV": {"r²SCAN+rVV10": 2.22}, "deepest_minimum_over_an_adatom_on_the_perfect_sheet_eV": {"r²SCAN+rVV10": -3.7, "HSE06+rVV10": -4.09, "rev-vdW-DF2": -3.73, "RPBE": -3.49}, "top_over_an_adatom_on_the_perfect_sheet_eV": {"r²SCAN+rVV10": -1.36, "HSE06+rVV10": -2.04, "rev-vdW-DF2": -1.43, "RPBE": -1.04}}, "agreement": {"barrier_from_above": "The 4 functionals span 0.40 eV (17% of r²SCAN+rVV10's value), and agree on the sign.", "binding_energy": "The 4 functionals span 1.28 eV (21% of r²SCAN+rVV10's value), and agree on the sign.", "top_over_the_free_atom": "The 4 functionals span 1.68 eV (45% of r²SCAN+rVV10's value), and agree on the sign."}, "rates": {"about": "log₁₀ of the passages a second of an atom at the upper landing, by Arrhenius's law with an assumed, and not calculated, attempt frequency of 10¹³ per second. It leaves out getting away on the far side, and the atom's leaving by easier ways.", "at_100_C": {"r²SCAN+rVV10": -18.6, "HSE06+rVV10": -14.7, "rev-vdW-DF2": -18.1, "RPBE": -20.1, "spread_in_decades": 5.4}, "at_400_C": {"r²SCAN+rVV10": -4.5, "HSE06+rVV10": -2.3, "rev-vdW-DF2": -4.2, "RPBE": -5.3, "spread_in_decades": 3.0}}, "landing_from_above": {"height_A": 1.96, "nearest_neighbours_A": {"Mo": [2.66, 2.66, 2.67]}, "guest_hirshfeld_moment_muB": 0.0, "guest_bader_charge_e": 1.25, "largest_move_of_a_sheet_atom_A": 0.15, "cell_moment_muB": {"r²SCAN+rVV10": 0.0, "HSE06+rVV10": 0.0, "rev-vdW-DF2": 0.0, "RPBE": 0.0}, "highest_filled_and_lowest_empty_level_from_the_upper_vacuum_eV": {"r²SCAN+rVV10": [-5.09, -4.03], "HSE06+rVV10": [-5.39, -3.84]}}, "top_of_the_path": {"height_A": 0.85, "nearest_neighbours_A": {"Mo": [2.58, 2.69, 2.79, 3.27], "Se": [2.71, 3.06, 3.07]}, "guest_hirshfeld_moment_muB": 0.0, "guest_bader_charge_e": 1.3, "sheet_bonds_opened": ["Mo–Mo from 2.82 to 4.91 Å", "Mo–Mo from 2.82 to 4.72 Å"], "sheet_bonds_made": ["Mo–Se from 4.40 to 2.64 Å", "Mo–Se from 4.40 to 2.71 Å", "Mo–Mo from 3.49 to 2.52 Å", "Mo–Mo from 3.49 to 2.49 Å"], "largest_move_of_a_sheet_atom_A": 1.82, "cell_moment_muB": {"r²SCAN+rVV10": 0.0, "HSE06+rVV10": 0.0, "rev-vdW-DF2": 0.0, "RPBE": 0.0}, "highest_filled_and_lowest_empty_level_from_the_upper_vacuum_eV": {"r²SCAN+rVV10": [-5.06, -4.43], "HSE06+rVV10": [-5.31, -4.3]}, "energy_of_bending_the_sheet_alone_eV": 3.41}, "path": {"about": "From above to below, in r²SCAN+rVV10, without the finer mesh. Energies count from the landing from above, and the images' include the smearing's entropy.", "steps": [{"minimum_eV": 0.0, "height_A": 1.96, "nearest_neighbours_A": {"Mo": [2.66, 2.66, 2.67]}}, {"hop": "climbed", "top_eV": 2.28, "images_height_A": [1.96, 1.91, 1.77, 1.54, 1.38, 0.85, 0.32, -0.0], "images_eV": [0.0, 0.24, 0.96, 1.71, 1.68, 2.28, 2.02, 1.94], "images_cell_moment_muB": [0.0, 0.0, 0.0, 0.0, 0.0, 0.0, 0.0, 0.0]}, {"minimum_eV": 1.94, "height_A": -0.0, "nearest_neighbours_A": {"Mo": [2.48, 2.63, 2.96, 2.97], "Se": [2.83, 2.83, 2.97, 2.97]}}, {"hop": "a copy of another by symmetry", "top_eV": 2.28, "images_height_A": [0.0, -0.32, -0.85, -1.38, -1.54, -1.77, -1.91, -1.96], "images_eV": [1.94, 2.02, 2.28, 1.68, 1.71, 0.96, 0.24, 0.0], "images_cell_moment_muB": [0.0, 0.0, 0.0, 0.0, 0.0, 0.0, 0.0, 0.0]}, {"minimum_eV": 0.0, "height_A": -1.96, "nearest_neighbours_A": {"Mo": [2.66, 2.66, 2.67]}}], "crosses_this_far_from_the_axis_A": 1.2, "higher_paths_tops_eV": [3.05]}, "structures": {"about": "Cartesian positions in Å, from r²SCAN+rVV10, of the guest and of 24 of the sheet's atoms about its way.", "cell": [[14.866, 8.583, 0.0], [-14.866, 8.583, 0.0], [0.0, 0.0, 17.0]], "empty": ["Mo 3.24 -1.87 0.00", "Mo 1.41 0.81 0.00", "Se 3.15 0.02 1.65", "Se 3.15 0.02 -1.65", "Se -4.94 2.85 1.66", "Se -4.94 2.85 -1.66", "Mo 4.89 0.96 0.00", "Mo -1.41 0.81 0.00", "Mo -3.28 3.76 0.00", "Se -1.59 2.72 1.65", "Se -1.59 2.72 -1.65", "Mo 0.00 3.74 0.00", "Se 1.59 2.72 1.65", "Se 1.59 2.72 -1.65", "Mo 3.28 3.76 0.00", "Mo -3.24 -1.87 0.00", "Se -1.56 -2.74 1.65", "Se -1.56 -2.74 -1.65", "Mo 0.00 -1.63 0.00", "Se 1.56 -2.74 1.65", "Se 1.56 -2.74 -1.65", "Mo -4.89 0.96 0.00", "Se -3.15 0.02 1.65", "Se -3.15 0.02 -1.65"], "landing_from_above": ["Zr 0.00 0.01 1.93", "Mo 3.27 -1.89 -0.02", "Mo 1.53 0.88 -0.07", "Se 3.17 0.00 1.65", "Se 3.24 -0.02 -1.70", "Se -4.93 2.85 1.66", "Se -4.94 2.85 -1.65", "Mo 4.90 0.95 0.00", "Mo -1.53 0.88 -0.07", "Mo -3.27 3.77 0.00", "Se -1.59 2.74 1.65", "Se -1.60 2.82 -1.70", "Mo 0.00 3.77 -0.02", "Se 1.59 2.74 1.66", "Se 1.60 2.82 -1.70", "Mo 3.27 3.77 0.00", "Mo -3.27 -1.89 -0.02", "Se -1.58 -2.74 1.65", "Se -1.64 -2.80 -1.70", "Mo 0.00 -1.76 -0.07", "Se 1.58 -2.74 1.65", "Se 1.64 -2.80 -1.70", "Mo -4.91 0.95 0.00", "Se -3.17 0.00 1.65", "Se -3.24 -0.02 -1.70"], "top_of_the_path": ["Zr -0.64 0.74 0.89", "Mo 3.38 -1.93 -0.03", "Mo 1.79 0.69 0.02", "Se 3.40 -0.10 1.71", "Se 3.35 -0.07 -1.73", "Se -4.87 2.78 1.58", "Se -4.86 2.78 -1.59", "Mo 5.01 0.89 -0.01", "Mo -3.03 1.65 0.06", "Mo -3.22 4.16 -0.01", "Se -1.66 3.10 1.77", "Se -1.53 2.82 -1.56", "Mo 0.10 3.82 0.07", "Se 1.62 2.63 1.72", "Se 1.65 2.68 -1.60", "Mo 3.29 3.71 0.03", "Mo -3.25 -1.89 0.04", "Se -1.48 -2.71 1.64", "Se -1.51 -2.68 -1.62", "Mo 0.23 -1.76 0.00", "Se 1.72 -2.81 1.67", "Se 1.71 -2.79 -1.72", "Mo -5.30 0.64 0.02", "Se -3.44 -0.10 1.81", "Se -3.48 -0.07 -1.67"]}, "run_times": ["relaxation with r²SCAN+rVV10 in our DFT code (3 atoms): 7 s on 8 vCPUs (AMD EPYC).", "starting structures, relaxed by the learned potential PET-MAD-S 1.6 (79 atoms): 41 s on 4 vCPUs (AMD EPYC).", "r²SCAN+rVV10 relaxations in our DFT code, with searches for lower electronic states, 21 runs (79 to 80 atoms): 153 to 1,402 s each on 16 vCPUs (AMD EPYC, AMD EPYC 9755, Intel Xeon).", "a search for resting places and paths, by the learned potential PET-MAD-S 1.6 (80 atoms): 1,155 s on 8 vCPUs (Intel Xeon).", "r²SCAN+rVV10 climbing elastic band in our DFT code, with a search for lower electronic states at its top, 4 runs (80 atoms): 674 to 3,063 s each on 16 vCPUs (AMD EPYC, Intel Xeon).", "single points in our DFT code, with searches for lower electronic states, by r²SCAN+rVV10, rev-vdW-DF2, RPBE, 4 runs (1 to 80 atoms): 116 to 1,158 s each on 16 vCPUs (AMD EPYC).", "HSE06+rVV10 single point in our DFT code, started from r²SCAN+rVV10's, with searches for lower electronic states, 2 runs (80 atoms): 91 to 99 s each on one H100.", "single points in our DFT code, with searches for lower electronic states, by r²SCAN+rVV10 (79 atoms): 986 s on 16 vCPUs (Intel Xeon).", "HSE06+rVV10 single point in our DFT code, started from r²SCAN+rVV10's, with searches for lower electronic states, 2 runs (1 to 79 atoms): 15 to 49 s each on one H200.", "r²SCAN+rVV10 single points of the free atom in our DFT code, from 2 starts of its spin, with searches for lower electronic states (1 atoms): 251 s on 8 vCPUs (Intel Xeon).", "rev-vdW-DF2 single points of the free atom in our DFT code, from 2 starts of its spin, with searches for lower electronic states (1 atoms): 97 s on 8 vCPUs (AMD EPYC).", "RPBE single points of the free atom in our DFT code, from 2 starts of its spin, with searches for lower electronic states (1 atoms): 145 s on 8 vCPUs (Intel Xeon).", "HSE06+rVV10 single points of the free atom in our DFT code, from 2 starts of its spin, with searches for lower electronic states (1 atoms): 185 s on 8 vCPUs (AMD EPYC).", "r²SCAN+rVV10 relaxation of the solid metal in our DFT code (2 atoms): 18 s on 8 vCPUs (Intel Xeon)."]}